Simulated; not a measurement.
{"material": "amorphous SiO₂/largely crystalline HfO₂ with an oxide layer of 75% Tc and 25% Na", "family": "dipole layers between amorphous silica and largely crystalline hafnia", "design": {"dopant": "Na", "codopant": "Tc", "share": 75}, "added_cations_1e14_per_cm2": {"Na": 1.81, "Tc": 5.44}, "method": "Learned potentials made this structure. NEP89 quenched the two films, and PET-MAD relaxed them, and then, with every mass set to 25 u, melted the middle of the stack at 5000 K, held it at 3200 K for 4.5 ps, cooled it to 1400 K in 9 ps and then to 100 K, and relaxed it. r²SCAN at 500 eV (PAW, Γ point, dipole correction) then relaxed it for up to 12 steps, towards 0.12 eV/Å. Atoms tagged 0 stayed where the potentials put them, and those tagged 2 moved as one body. The undoped stacks' and crystalline oxides' values were calculated beforehand in the DFT code, with the same PAW files. A threshold shift is the vacuum step of a blank, which is the same stack with a layer of HfO₂, less this stack's. In trials with Tc alone, no chain of bonds joined the silica to the hafnia in 8 of 11 cells. The shift of such a cell is that of two separate faces with the oxide between them, and not of a bonded gate stack.", "check_against_measurements": "This method missed its check: for six elements, differences between mean shifts were 0.32 V off, where 0.25 was allowed and predicting no change gives 0.44. That supports a large change's direction, and not its size. The other quantities are unchecked. No measured shift was compared for Na. No measured shift was compared for Tc.", "limits": "There is no silicon channel, gate metal or fixed charge, and the layer was put at the interface by hand. The potentials have no explicit long-range electrostatics. PET-MAD's energies favour large dipoles more than r²SCAN's do, so it probably exaggerates differences between layers. The slab's free faces can set its gap. The melt's height is fixed by an assumed volume for each oxide, which the added thickness mostly repeats.", "note": "This is one small glass. Its step scatters from glass to glass by 0.6 to 1.2 V, depending on the layer, so only the mean of many is a prediction. A state's shares are as the DFT code divides it among the atoms, and another division would give other shares.", "zero_of_the_shifts": "The blank only adds HfO₂ to HfO₂, which should shift nothing, yet its vacuum step lies 0.26 ± 0.05 V from that of the stack with no layer, for an unknown cause. So the zero of these shifts is unsure by about that much, and those from the blank were mostly more negative than the measured ones.", "r2SCAN": {"vacuum_step_hafnia_less_silica_eV": -0.521, "slab_gap_eV": 2.041, "highest_filled_state_shares": {"O": 0.95, "Si": 0.0, "Hf": 0.05, "Tc": 0.0, "Na": 0.0}, "lowest_empty_state_shares": {"O": 0.49, "Si": 0.0, "Hf": 0.02, "Tc": 0.49, "Na": 0.0}, "threshold_shift_V": -0.395, "largest_force_left_eV_per_angstrom": 0.134, "dopants": {"Na": {"effective_coordination_number": 4.51, "oxygen_bond_angstrom": 2.417, "share_of_its_oxygens_on_Si": 0.1, "share_of_its_oxygens_on_Hf": 0.6}, "Tc": {"effective_coordination_number": 3.91, "oxygen_bond_angstrom": 1.715, "share_of_its_oxygens_on_Si": 0.0, "share_of_its_oxygens_on_Hf": 0.42}}, "Si_O_Si_bridges": 48, "oxygens_on_one_Si": 0, "O_O_bonds": 0}, "structure_from_the_learned_potentials": {"cell_angstrom": [10.5, 10.5, 32.0], "elements": "O O O O O O O O O O Si O O Si O Si O Si Si Si O O Si O Si Si O O O O O O O O O Si Si Si Si O O O O Si Si Si Si O O O O O O Si O Si Si Si O Si Si O O O Si O O O O O O O O O Hf O O Hf O O O O Hf Hf O Hf Hf O O O O O O O Hf Hf Hf O O O Hf O O O O Hf O O O O O Hf Hf O O O O Hf O O O Hf Hf O O Hf Hf O O O Hf O Hf O O Hf Hf O Hf O Hf O O O O O O O O O Tc Na Na O Tc Tc Tc O O O Tc O O Tc O O O O O O O O O O", "tags": "111111010110011001101100110001111110100000001100101011010100010101000000212212122222111121121111122112211112221212222211212122112222211111212211111111111111111111111111111111", "positions_angstrom": [[1.9, 5.597, 12.547], [4.461, 6.578, 13.059], [9.534, 10.304, 11.108], [1.459, 0.333, 10.005], [10.17, 4.874, 11.19], [8.786, 4.778, 18.199], [4.453, 9.65, 7.048], [10.064, 0.992, 13.451], [8.537, 1.467, 6.599], [8.714, 7.001, 11.073], [3.525, 5.473, 12.253], [7.376, 3.233, 5.286], [0.946, 4.693, 7.288], [3.595, 2.331, 12.622], [5.768, 0.083, 10.858], [6.876, 3.673, 9.21], [5.668, 2.308, 6.811], [5.895, 0.151, 12.472], [1.724, 1.886, 10.383], [7.638, 4.477, 6.327], [7.615, 4.661, 10.276], [6.961, 2.124, 9.715], [7.037, 1.801, 6.071], [3.736, 7.984, 9.107], [0.621, 2.213, 13.07], [10.432, 10.295, 9.777], [4.227, 7.091, 6.7], [0.634, 2.072, 6.879], [2.06, 8.692, 7.181], [9.128, 8.855, 13.127], [3.936, 3.932, 12.69], [3.854, 5.789, 10.664], [7.49, 0.429, 12.81], [0.595, 2.263, 11.469], [9.839, 6.306, 13.318], [10.15, 5.696, 7.312], [8.706, 7.332, 12.686], [1.544, 3.213, 7.617], [5.978, 0.838, 9.458], [6.539, 0.26, 5.694], [0.088, 8.867, 9.014], [5.784, 6.479, 8.677], [7.687, 3.846, 7.825], [4.573, 2.698, 7.937], [5.672, 7.617, 12.616], [4.737, 6.93, 9.858], [0.469, 8.68, 7.432], [9.09, 5.178, 6.186], [5.649, 7.628, 10.991], [5.279, 3.87, 8.852], [5.463, 9.186, 13.063], [10.352, 9.984, 6.656], [3.164, 2.017, 11.099], [9.045, 10.42, 12.649], [9.738, 0.863, 8.786], [0.313, 5.151, 12.662], [5.798, 6.813, 7.069], [8.988, 5.577, 10.314], [4.536, 1.378, 8.893], [9.944, 0.983, 7.186], [3.575, 8.362, 7.518], [7.144, 7.124, 13.138], [6.461, 5.6, 6.24], [2.221, 2.026, 13.56], [6.073, 9.755, 6.911], [4.855, 1.342, 12.998], [9.519, 5.755, 8.805], [6.605, 8.215, 6.759], [3.15, 3.108, 7.276], [6.627, 10.364, 8.327], [1.504, 2.949, 9.205], [10.481, 7.232, 6.914], [4.595, 1.297, 24.896], [1.049, 1.207, 20.708], [1.093, 8.018, 26.286], [1.09, 9.272, 24.703], [0.167, 9.187, 17.794], [6.342, 5.434, 25.186], [8.08, 10.454, 21.017], [1.095, 6.547, 24.898], [6.341, 4.059, 26.656], [8.089, 9.274, 24.703], [9.842, 5.436, 25.186], [4.595, 2.767, 26.288], [1.026, 4.08, 20.49], [1.064, 4.361, 22.434], [9.67, 1.325, 21.446], [9.985, 2.93, 22.556], [8.092, 6.55, 24.896], [9.776, 5.321, 23.062], [4.713, 4.596, 20.695], [1.096, 4.021, 24.706], [4.177, 4.831, 15.627], [6.391, 10.321, 23.006], [4.396, 3.416, 19.021], [1.295, 2.721, 19.12], [2.946, 1.093, 21.533], [2.844, 1.619, 26.714], [2.842, 4.06, 26.664], [6.136, 2.222, 19.506], [8.246, 4.146, 22.586], [9.838, 1.621, 26.713], [2.844, 6.871, 26.714], [6.253, 5.008, 22.939], [7.77, 2.459, 21.477], [5.979, 6.298, 21.171], [0.283, 3.214, 17.062], [6.342, 9.311, 26.661], [8.093, 1.302, 24.887], [4.593, 6.549, 24.894], [3.116, 10.402, 23.088], [9.84, 0.184, 25.187], [4.323, 3.915, 22.627], [6.341, 6.868, 26.713], [9.842, 6.87, 26.712], [4.599, 9.274, 24.701], [4.59, 4.022, 24.705], [2.842, 0.185, 25.186], [4.378, 7.331, 21.452], [2.537, 2.809, 22.483], [1.092, 1.297, 24.903], [4.621, 8.941, 22.592], [4.594, 8.018, 26.286], [9.669, 0.12, 23.043], [2.843, 9.312, 26.655], [8.093, 2.768, 26.282], [6.248, 0.932, 21.157], [9.912, 7.986, 23.119], [8.093, 4.026, 24.7], [6.347, 1.618, 26.711], [8.092, 8.019, 26.287], [9.841, 4.062, 26.657], [6.345, 0.182, 25.185], [2.857, 5.202, 23.101], [0.214, 5.919, 16.395], [7.843, 3.348, 19.421], [8.226, 9.131, 22.593], [6.707, 7.804, 22.338], [1.093, 2.77, 26.29], [4.911, 2.086, 22.084], [2.844, 5.432, 25.191], [9.838, 9.312, 26.658], [7.731, 4.93, 20.729], [3.229, 1.974, 19.712], [4.038, 6.79, 17.544], [2.738, 7.9, 23.34], [6.454, 0.348, 15.82], [8.936, 8.064, 20.364], [5.84, 4.593, 17.963], [4.631, 10.218, 20.979], [1.145, 7.982, 22.633], [9.33, 0.674, 17.645], [2.605, 3.029, 16.016], [2.698, 3.888, 18.174], [7.963, 8.105, 18.936], [1.748, 9.822, 17.565], [9.742, 4.595, 16.732], [4.728, 2.177, 17.12], [6.264, 6.64, 15.96], [6.325, 2.92, 14.987], [5.08, 5.745, 16.75], [2.35, 9.422, 16.038], [2.797, 9.276, 18.765], [6.29, 1.939, 16.345], [7.689, 2.335, 17.355], [0.236, 3.74, 13.537], [1.521, 1.084, 17.663], [8.73, 4.323, 15.424], [7.615, 9.705, 18.446], [9.528, 2.281, 19.456], [1.278, 9.185, 21.465], [1.133, 6.514, 21.739], [6.484, 7.221, 19.358], [8.686, 7.348, 17.634]]}, "structure_after_r2SCAN": {"cell_angstrom": [10.5, 10.5, 32.0], "elements": "O O O O O O O O O O Si O O Si O Si O Si Si Si O O Si O Si Si O O O O O O O O O Si Si Si Si O O O O Si Si Si Si O O O O O O Si O Si Si Si O Si Si O O O Si O O O O O O O O O Hf O O Hf O O O O Hf Hf O Hf Hf O O O O O O O Hf Hf Hf O O O Hf O O O O Hf O O O O O Hf Hf O O O O Hf O O O Hf Hf O O Hf Hf O O O Hf O Hf O O Hf Hf O Hf O Hf O O O O O O O O O Tc Na Na O Tc Tc Tc O O O Tc O O Tc O O O O O O O O O O", "tags": "111111010110011001101100110001111110100000001100101011010100010101000000212212122222111121121111122112211112221212222211212122112222211111212211111111111111111111111111111111", "positions_angstrom": [[1.886, 5.577, 12.517], [4.442, 6.574, 13.042], [9.527, 10.292, 11.102], [1.451, 0.332, 10.005], [10.151, 4.856, 11.192], [8.204, 4.858, 18.312], [4.453, 9.65, 7.048], [10.04, 0.99, 13.429], [8.537, 1.467, 6.599], [8.713, 6.998, 11.072], [3.513, 5.466, 12.243], [7.376, 3.233, 5.286], [0.946, 4.693, 7.288], [3.578, 2.329, 12.611], [5.768, 0.072, 10.849], [6.876, 3.673, 9.21], [5.668, 2.308, 6.811], [5.88, 0.141, 12.465], [1.712, 1.885, 10.38], [7.638, 4.477, 6.327], [7.609, 4.665, 10.271], [6.962, 2.123, 9.709], [7.037, 1.801, 6.071], [3.736, 7.984, 9.107], [0.593, 2.209, 13.047], [10.426, 10.292, 9.777], [4.227, 7.091, 6.7], [0.634, 2.072, 6.879], [2.06, 8.692, 7.181], [9.104, 8.853, 13.121], [3.924, 3.926, 12.659], [3.845, 5.786, 10.653], [7.475, 0.428, 12.794], [0.572, 2.271, 11.45], [9.846, 6.312, 13.309], [10.15, 5.696, 7.312], [8.699, 7.325, 12.688], [1.544, 3.213, 7.617], [5.978, 0.838, 9.458], [6.539, 0.26, 5.694], [0.088, 8.867, 9.014], [5.784, 6.479, 8.677], [7.687, 3.846, 7.825], [4.573, 2.698, 7.937], [5.663, 7.604, 12.618], [4.733, 6.927, 9.859], [0.469, 8.68, 7.432], [9.09, 5.178, 6.186], [5.648, 7.62, 10.991], [5.279, 3.87, 8.852], [5.454, 9.176, 13.053], [10.352, 9.984, 6.656], [3.149, 2.02, 11.086], [9.025, 10.412, 12.637], [9.738, 0.863, 8.786], [0.302, 5.146, 12.657], [5.798, 6.813, 7.069], [8.983, 5.575, 10.315], [4.536, 1.378, 8.893], [9.944, 0.983, 7.186], [3.575, 8.362, 7.518], [7.136, 7.108, 13.133], [6.461, 5.6, 6.24], [2.191, 2.019, 13.526], [6.073, 9.755, 6.911], [4.834, 1.333, 12.968], [9.519, 5.755, 8.805], [6.605, 8.215, 6.759], [3.15, 3.108, 7.276], [6.627, 10.364, 8.327], [1.504, 2.949, 9.205], [10.481, 7.232, 6.914], [3.964, 1.2, 24.843], [0.462, 1.142, 20.632], [0.462, 7.921, 26.233], [0.459, 9.175, 24.65], [-0.664, 9.338, 18.018], [5.71, 5.336, 25.132], [7.482, 10.362, 20.951], [0.464, 6.449, 24.845], [5.71, 3.962, 26.603], [7.458, 9.177, 24.65], [9.211, 5.338, 25.132], [3.963, 2.669, 26.234], [0.41, 4.021, 20.417], [0.452, 4.297, 22.367], [9.084, 1.229, 21.379], [9.388, 2.852, 22.464], [7.461, 6.452, 24.842], [9.152, 5.225, 23.018], [4.113, 4.543, 20.642], [0.464, 3.923, 24.653], [3.328, 5.091, 15.512], [5.766, 10.254, 22.939], [3.821, 3.4, 18.968], [0.722, 2.683, 19.055], [2.356, 1.028, 21.445], [2.213, 1.522, 26.66], [2.211, 3.962, 26.611], [5.567, 2.215, 19.432], [7.634, 4.051, 22.552], [9.207, 1.523, 26.66], [2.213, 6.773, 26.66], [5.626, 4.942, 22.902], [7.188, 2.366, 21.42], [5.378, 6.24, 21.133], [-0.309, 3.368, 17.104], [5.711, 9.213, 26.608], [7.462, 1.205, 24.834], [3.962, 6.451, 24.841], [2.487, 10.338, 23.008], [9.209, 0.087, 25.133], [3.712, 3.842, 22.574], [5.71, 6.77, 26.659], [9.211, 6.773, 26.658], [3.967, 9.176, 24.648], [3.958, 3.924, 24.652], [2.211, 0.087, 25.132], [3.779, 7.277, 21.395], [1.937, 2.745, 22.389], [0.46, 1.2, 24.85], [3.982, 8.886, 22.529], [3.963, 7.921, 26.232], [9.051, 0.054, 22.994], [2.212, 9.214, 26.601], [7.461, 2.671, 26.229], [5.649, 0.86, 21.08], [9.25, 7.905, 23.055], [7.461, 3.929, 24.647], [5.716, 1.52, 26.657], [7.46, 7.921, 26.234], [9.21, 3.964, 26.604], [5.714, 0.084, 25.132], [2.24, 5.123, 23.049], [-0.12, 6.126, 16.913], [7.294, 3.304, 19.419], [7.605, 9.07, 22.558], [6.129, 7.726, 22.267], [0.461, 2.672, 26.237], [4.326, 2.024, 22.013], [2.212, 5.334, 25.137], [9.206, 9.214, 26.605], [7.122, 4.863, 20.728], [2.652, 1.941, 19.629], [3.242, 6.941, 17.564], [2.12, 7.837, 23.281], [6.085, 0.678, 15.555], [8.322, 7.95, 20.129], [5.03, 4.713, 17.789], [4.034, 10.157, 20.905], [0.506, 7.91, 22.606], [8.474, 0.647, 17.619], [1.976, 3.23, 15.939], [2.123, 3.862, 18.116], [7.286, 8.021, 18.774], [0.956, 9.804, 17.674], [9.283, 4.859, 16.918], [4.211, 2.229, 16.968], [5.42, 6.864, 15.922], [5.772, 3.315, 14.928], [4.248, 5.932, 16.686], [1.479, 9.14, 16.221], [1.995, 9.375, 18.924], [5.774, 2.208, 16.188], [7.102, 2.575, 17.289], [0.215, 3.734, 13.543], [0.881, 1.074, 17.522], [8.44, 4.828, 15.468], [6.832, 9.629, 18.409], [8.932, 2.196, 19.378], [0.606, 9.104, 21.438], [0.493, 6.439, 21.717], [5.854, 7.094, 19.264], [7.954, 7.346, 17.388]]}, "run_times": ["melt and quench of 2 cells with the learned potential PET-MAD, 64 runs (174 atoms): 2,402 to 5,936 s each on 4 vCPUs (AMD EPYC, Intel Xeon).", "r²SCAN relaxation, 128 runs (174 atoms): 200 to 1,229 s each on 16 vCPUs (AMD EPYC, Intel Xeon).", "HSE06 single point, 3 runs (174 atoms): 1,116 to 1,695 s each on 16 vCPUs (Intel Xeon)."]}